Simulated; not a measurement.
{"formula": "Na3As", "space_group": "Fm-3m", "property": "effective masses", "method": {"name": "r²SCAN without spin–orbit coupling or phonons, as the bare bands' conductivity masses, averaged over each edge's carriers at 300 K", "program": "The DFT code and BoltzTraP2 26.3.1", "known_error": "In our tests against HSE06 with spin–orbit coupling, r²SCAN's mean masses were 8% off for the electrons of 12 semiconductors and 13% off for the holes of nine, which were mostly too light."}, "notes": ["The distance to the next band is the least at one k-point, among the states within 0.1 eV of the edge.", "Spin–orbit coupling splits a degenerate valence top, and in our tests on nine cubic crystals made the holes' density-of-states mass 1.8 times lighter.", "The remaining notes are on the crystal's structure and ground state.", "A real form can lie above another if it is made at high pressure or temperature. DFT can also misrank two forms, as r²SCAN puts rutile above anatase, and hcp Co above bcc."], "caution": "The crystal's structure or ground state is in some doubt; see the notes after the results.", "values": {"electron_mass_mₑ": 0.1, "electron_density_of_states_mass_mₑ": 0.097, "effective_density_of_conduction_states_at_300_K_per_cm3": 7.6e+17, "conduction_bottom_at": "Γ", "distance_to_the_next_conduction_band_eV": 4.18, "hole_mass_mₑ": 1.1, "hole_density_of_states_mass_mₑ": 5.0, "effective_density_of_valence_states_at_300_K_per_cm3": 2.8e+20, "valence_top_at": "Γ", "distance_to_the_next_valence_band_eV": 0.0}, "structure": {"cell": {"a": 7.075}, "sites": [["Na", "4a", 0, 0, 0], ["Na", "8c", 0.25, 0.25, 0.25], ["As", "4b", 0.5, 0.5, 0.5]], "relaxed_in": "r²SCAN", "starting_structure": "a calculated one from the Materials Project"}, "ground_state": {"method": "r²SCAN", "program": "dft", "energy_above_hull_meV_per_atom": 43, "magnetic_order": "none"}, "notes_on_the_results": {"notes": ["Three bands meet at the valence top, to within 5 meV.", "The remaining notes are on the crystal's structure and ground state.", "The crystal lies 43 meV per atom above another structure of this formula, one from the Materials Project in space group P6_3cm.", "At its size, the gap in r²SCAN is typically 20 to 40% too narrow, by our tests, and can be under half the real one."]}, "run_times": {"this_property": ["r²SCAN single point with band energies, 7 runs (4 atoms, 6×6×6 k-mesh): from 4 s (bands at 1 k-point) to 7 s (bands at 320 k-points) on 4 vCPUs (AMD EPYC), summing to 42 s.", "BoltzTraP2, band interpolation and Boltzmann transport (4 atoms, 4 bands, 558 irreducible k-points): 24 s on 4 vCPUs (AMD EPYC).", "Together these used 4.4 vCPU-minutes."]}}